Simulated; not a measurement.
{"material": "amorphous SiO₂/largely crystalline HfO₂ with an oxide layer of 75% Sn and 25% Nb", "family": "dipole layers between amorphous silica and largely crystalline hafnia", "design": {"dopant": "Sn", "codopant": "Nb", "share": 25}, "added_cations_1e14_per_cm2": {"Nb": 1.81, "Sn": 5.44}, "method": "Learned potentials made this structure. NEP89 quenched the two films, and PET-MAD relaxed them, and then, with every mass set to 25 u, melted the middle of the stack at 5000 K, held it at 3200 K for 4.5 ps, cooled it to 1400 K in 9 ps and then to 100 K, and relaxed it. r²SCAN at 500 eV (PAW, Γ point, dipole correction) then relaxed it for up to 12 steps, towards 0.12 eV/Å. Atoms tagged 0 stayed where the potentials put them, and those tagged 2 moved as one body. The undoped stacks' and crystalline oxides' values were calculated beforehand in the DFT code, with the same PAW files. A threshold shift is the vacuum step of a blank, which is the same stack with a layer of HfO₂, less this stack's.", "check_against_measurements": "This method missed its check: for six elements, differences between mean shifts were 0.32 V off, where 0.25 was allowed and predicting no change gives 0.44. That supports a large change's direction, and not its size. The other quantities are unchecked. No measured shift was compared for Nb. No measured shift was compared for Sn.", "limits": "There is no silicon channel, gate metal or fixed charge, and the layer was put at the interface by hand. The potentials have no explicit long-range electrostatics. PET-MAD's energies favour large dipoles more than r²SCAN's do, so it probably exaggerates differences between layers. The slab's free faces can set its gap. The melt's height is fixed by an assumed volume for each oxide, which the added thickness mostly repeats.", "note": "This is one small glass. Its step scatters from glass to glass by 0.6 to 1.2 V, depending on the layer, so only the mean of many is a prediction. A state's shares are as the DFT code divides it among the atoms, and another division would give other shares.", "zero_of_the_shifts": "The blank only adds HfO₂ to HfO₂, which should shift nothing, yet its vacuum step lies 0.26 ± 0.05 V from that of the stack with no layer, for an unknown cause. So the zero of these shifts is unsure by about that much, and those from the blank were mostly more negative than the measured ones. This layer's mean shift is negative from the blank and positive from the stack with no layer, so the calculation doesn't show which way it moves a threshold.", "threshold_shift_of_all_cells_V": {"mean": -0.129, "standard_error": 0.076, "cells": 112, "mean_from_the_stack_with_no_layer": 0.129}, "r2SCAN": {"vacuum_step_hafnia_less_silica_eV": -1.774, "slab_gap_eV": 3.113, "highest_filled_state_shares": {"Si": 0.02, "O": 0.95, "Hf": 0.03, "Sn": 0.0, "Nb": 0.0}, "lowest_empty_state_shares": {"Si": 0.02, "O": 0.55, "Hf": 0.11, "Sn": 0.3, "Nb": 0.02}, "threshold_shift_V": 0.266, "largest_force_left_eV_per_angstrom": 0.09, "dopants": {"Nb": {"effective_coordination_number": 4.56, "oxygen_bond_angstrom": 1.935, "share_of_its_oxygens_on_Si": 0.1, "share_of_its_oxygens_on_Hf": 0.9}, "Sn": {"effective_coordination_number": 5.24, "oxygen_bond_angstrom": 2.031, "share_of_its_oxygens_on_Si": 0.33, "share_of_its_oxygens_on_Hf": 0.67}}, "Si_O_Si_bridges": 42, "oxygens_on_one_Si": 12, "O_O_bonds": 0}, "structure_from_the_learned_potentials": {"cell_angstrom": [10.5, 10.5, 30.0], "elements": "Si O O O O O O Si O Si O O Si O Si Si O O O O O O O Si O Si Si Si O Si O O Si O Si O O O Si Si O O O O O O Si Si O O O O O O Si Si O O O O O Si Si O O O O Si O Si O Si O Hf Hf O Hf Hf Hf O O Hf Hf O O Hf Hf O Hf O O O O O O O Hf O Hf Hf O O O Hf O O O O O O Hf O O Hf O O O Hf O O O Hf O O O Hf O Hf O O O O O O O Hf Hf O Hf Hf O O O O O O Sn Sn O Sn O Sn O Nb O O O O Nb O O O O O O O Sn O Sn", "tags": "0001010101010001011001101010100111000001011010011110001100101100101111101222212122212212112121222111122122112211111112222221122111212121122121111111111111111111111111111", "positions_angstrom": [[4.192, 7.309, 6.479], [10.113, 2.678, 7.155], [5.676, 0.878, 5.357], [5.752, 4.321, 11.857], [7.445, 2.252, 6.863], [4.516, 6.253, 13.097], [2.158, 2.069, 6.634], [6.105, 9.424, 11.227], [2.629, 6.923, 6.252], [8.345, 1.773, 19.161], [1.363, 6.406, 8.58], [2.406, 5.808, 11.162], [7.486, 5.762, 8.814], [6.693, 7.176, 8.701], [5.198, 10.013, 6.176], [8.541, 0.267, 10.0], [8.448, 8.192, 6.613], [7.575, 5.304, 10.326], [7.519, 5.959, 12.964], [10.499, 6.681, 6.212], [5.989, 3.708, 5.49], [10.39, 1.211, 13.231], [1.06, 7.984, 10.529], [3.377, 1.341, 7.43], [1.698, 10.187, 11.968], [1.363, 6.176, 6.952], [0.545, 0.796, 11.822], [5.959, 2.256, 6.24], [5.224, 10.176, 12.372], [1.162, 3.162, 7.316], [6.44, 9.789, 7.198], [8.49, 3.774, 12.213], [1.182, 6.392, 10.205], [9.899, 0.211, 10.849], [8.837, 1.728, 7.46], [5.156, 6.067, 6.12], [8.263, 9.516, 9.016], [6.666, 4.734, 7.86], [5.213, 7.354, 9.317], [7.289, 4.792, 11.826], [4.788, 8.552, 5.573], [5.888, 1.9, 11.097], [4.727, 6.364, 10.451], [4.737, 2.256, 7.34], [7.35, 10.456, 11.045], [1.644, 3.34, 8.871], [6.424, 5.077, 6.266], [5.7, 1.207, 12.607], [6.926, 1.389, 13.603], [4.446, 2.254, 12.957], [2.893, 3.778, 18.561], [8.926, 6.031, 8.13], [8.643, 1.626, 9.068], [3.774, 10.405, 6.846], [4.822, 3.042, 11.547], [7.166, 7.494, 13.266], [4.245, 7.67, 8.077], [7.83, 5.786, 5.765], [5.286, 8.891, 9.965], [1.404, 4.589, 6.629], [6.144, 7.747, 14.552], [1.656, 8.586, 11.919], [8.938, 6.659, 6.62], [8.978, 0.225, 6.848], [7.255, 1.92, 20.317], [2.813, 1.052, 8.927], [10.426, 5.532, 10.799], [2.361, 2.329, 9.897], [1.293, 2.025, 11.07], [3.732, 6.586, 11.746], [6.679, 8.063, 11.874], [8.029, 9.513, 7.406], [2.484, 0.36, 16.495], [9.522, 1.468, 24.216], [4.274, 9.301, 23.115], [0.775, 7.862, 24.639], [6.023, 1.466, 24.216], [9.552, 9.249, 20.052], [9.522, 6.717, 24.215], [0.838, 7.261, 16.344], [2.524, 8.184, 22.822], [7.772, 9.304, 23.118], [2.524, 6.714, 24.212], [3.912, 1.584, 20.696], [0.77, 5.421, 24.582], [0.773, 4.051, 23.113], [4.185, 6.953, 14.995], [7.768, 5.424, 24.588], [2.606, 10.335, 20.387], [0.86, 9.462, 20.962], [7.774, 2.616, 24.642], [9.535, 2.948, 19.23], [6.023, 2.936, 22.827], [2.982, 9.469, 18.611], [7.774, 7.865, 24.643], [4.272, 7.862, 24.641], [7.772, 4.054, 23.116], [1.788, 1.481, 19.378], [9.288, 3.525, 17.193], [6.494, 8.464, 19.331], [7.581, 9.41, 20.886], [2.523, 2.934, 22.821], [4.271, 2.613, 24.641], [1.676, 9.033, 16.966], [7.768, 0.175, 24.591], [9.511, 0.215, 22.631], [4.391, 9.538, 21.006], [8.7, 5.136, 18.456], [0.776, 2.612, 24.64], [2.519, 0.21, 22.63], [2.602, 3.166, 20.383], [0.243, 8.666, 18.414], [2.43, 6.266, 14.579], [4.481, 10.223, 17.221], [0.314, 2.111, 16.736], [4.536, 5.623, 16.402], [5.675, 4.248, 18.59], [0.774, 9.3, 23.114], [9.522, 8.189, 22.827], [6.018, 0.214, 22.631], [0.77, 0.172, 24.583], [4.273, 4.052, 23.114], [2.52, 5.46, 22.629], [5.731, 10.378, 18.914], [8.745, 7.604, 16.282], [6.023, 6.714, 24.215], [6.017, 5.463, 22.629], [1.372, 4.842, 15.236], [0.765, 3.963, 20.935], [1.01, 3.737, 13.638], [4.274, 0.171, 24.586], [3.523, 8.551, 16.11], [6.024, 8.187, 22.827], [6.048, 8.469, 17.346], [9.511, 5.464, 22.63], [5.693, 0.747, 20.707], [5.915, 5.058, 20.393], [9.523, 2.938, 22.827], [2.523, 1.465, 24.214], [9.86, 6.842, 17.825], [4.273, 5.42, 24.585], [8.393, 8.42, 13.86], [7.751, 2.134, 17.68], [4.245, 4.192, 21.007], [5.594, 6.88, 19.959], [3.21, 8.113, 12.009], [7.27, 8.934, 15.82], [10.101, 1.006, 15.134], [5.917, 3.298, 15.874], [10.171, 7.786, 14.683], [0.735, 8.01, 13.082], [7.03, 1.701, 15.54], [10.09, 5.798, 14.279], [4.642, 3.876, 17.079], [3.599, 3.178, 10.526], [4.317, 1.799, 17.499], [9.153, 0.392, 19.147], [8.813, 2.728, 15.351], [9.598, 4.77, 20.276], [5.853, 0.044, 15.778], [0.168, 4.935, 16.936], [8.376, 7.902, 18.97], [8.385, 0.142, 15.781], [2.767, 3.556, 16.059], [7.813, 4.532, 20.959], [10.376, 6.358, 19.872], [10.193, 4.697, 12.573], [0.352, 9.65, 15.452], [2.239, 2.101, 17.425]]}, "structure_after_r2SCAN": {"cell_angstrom": [10.5, 10.5, 30.0], "elements": "Si O O O O O O Si O Si O O Si O Si Si O O O O O O O Si O Si Si Si O Si O O Si O Si O O O Si Si O O O O O O Si Si O O O O O O Si Si O O O O O Si Si O O O O Si O Si O Si O Hf Hf O Hf Hf Hf O O Hf Hf O O Hf Hf O Hf O O O O O O O Hf O Hf Hf O O O Hf O O O O O O Hf O O Hf O O O Hf O O O Hf O O O Hf O Hf O O O O O O O Hf Hf O Hf Hf O O O O O O Sn Sn O Sn O Sn O Nb O O O O Nb O O O O O O O Sn O Sn", "tags": "0001010101010001011001101010100111000001011010011110001100101100101111101222212122212212112121222111122122112211111112222221122111212121122121111111111111111111111111111", "positions_angstrom": [[4.192, 7.309, 6.479], [10.113, 2.678, 7.155], [5.676, 0.878, 5.357], [5.82, 4.102, 11.77], [7.445, 2.252, 6.863], [4.564, 6.085, 12.982], [2.158, 2.069, 6.634], [6.197, 9.298, 11.268], [2.629, 6.923, 6.252], [8.368, 1.299, 19.12], [1.363, 6.406, 8.58], [2.422, 5.665, 11.111], [7.486, 5.762, 8.814], [6.693, 7.176, 8.701], [5.198, 10.013, 6.176], [8.55, 0.254, 10.002], [8.448, 8.192, 6.613], [7.617, 5.24, 10.302], [7.571, 5.705, 12.916], [10.499, 6.681, 6.212], [5.989, 3.708, 5.49], [10.495, 0.863, 13.227], [0.924, 7.774, 10.676], [3.377, 1.341, 7.43], [1.797, 10.071, 11.739], [1.363, 6.176, 6.952], [0.612, 0.65, 11.755], [5.959, 2.256, 6.24], [5.312, 9.968, 12.466], [1.162, 3.162, 7.316], [6.44, 9.789, 7.198], [8.54, 3.523, 12.067], [1.168, 6.239, 10.192], [9.946, 0.154, 10.774], [8.837, 1.728, 7.46], [5.156, 6.067, 6.12], [8.263, 9.516, 9.016], [6.666, 4.734, 7.86], [5.213, 7.354, 9.317], [7.352, 4.582, 11.742], [4.788, 8.552, 5.573], [5.797, 1.655, 11.067], [4.752, 6.251, 10.353], [4.737, 2.256, 7.34], [7.423, 10.36, 11.104], [1.644, 3.34, 8.871], [6.424, 5.077, 6.266], [5.686, 1.034, 12.618], [6.928, 1.271, 13.583], [4.45, 2.105, 12.96], [2.894, 3.351, 18.53], [8.926, 6.031, 8.13], [8.643, 1.626, 9.068], [3.774, 10.405, 6.846], [4.823, 2.866, 11.533], [7.254, 7.247, 13.18], [4.245, 7.67, 8.077], [7.83, 5.786, 5.765], [5.311, 8.849, 10.018], [1.404, 4.589, 6.629], [6.232, 7.456, 14.473], [1.739, 8.472, 11.899], [8.938, 6.659, 6.62], [8.978, 0.225, 6.848], [7.265, 1.421, 20.27], [2.813, 1.052, 8.927], [10.474, 5.253, 10.702], [2.341, 2.307, 9.894], [1.268, 1.986, 11.077], [3.766, 6.439, 11.647], [6.791, 7.894, 11.813], [8.029, 9.513, 7.406], [2.52, -0.053, 16.452], [9.514, 0.936, 24.156], [4.266, 8.769, 23.055], [0.767, 7.33, 24.58], [6.015, 0.934, 24.157], [9.567, 8.744, 19.993], [9.514, 6.185, 24.155], [0.898, 6.84, 16.238], [2.516, 7.653, 22.763], [7.764, 8.772, 23.059], [2.516, 6.182, 24.152], [3.913, 1.096, 20.664], [0.762, 4.89, 24.522], [0.765, 3.519, 23.054], [4.278, 6.616, 14.939], [7.76, 4.892, 24.529], [2.61, 9.848, 20.328], [0.869, 8.96, 20.903], [7.766, 2.084, 24.582], [9.534, 2.497, 19.206], [6.015, 2.405, 22.767], [3.019, 9.03, 18.547], [7.766, 7.334, 24.583], [4.264, 7.331, 24.581], [7.764, 3.522, 23.057], [1.819, 1.014, 19.32], [9.32, 3.102, 17.188], [6.501, 7.998, 19.251], [7.59, 8.884, 20.828], [2.515, 2.402, 22.762], [4.263, 2.081, 24.581], [1.724, 8.608, 16.92], [7.76, -0.357, 24.531], [9.503, -0.317, 22.572], [4.395, 9.043, 20.944], [8.725, 4.706, 18.422], [0.768, 2.081, 24.58], [2.511, -0.322, 22.57], [2.602, 2.69, 20.333], [0.294, 8.171, 18.372], [2.567, 5.865, 14.52], [4.512, 9.832, 17.157], [0.358, 1.71, 16.73], [4.627, 5.255, 16.336], [5.666, 3.799, 18.551], [0.766, 8.769, 23.054], [9.514, 7.657, 22.767], [6.01, -0.318, 22.571], [0.762, -0.36, 24.524], [4.265, 3.52, 23.054], [2.512, 4.928, 22.57], [5.735, 9.921, 18.864], [8.808, 7.223, 16.184], [6.015, 6.182, 24.156], [6.009, 4.931, 22.569], [1.405, 4.528, 15.172], [0.761, 3.505, 20.879], [1.008, 3.383, 13.606], [4.266, -0.36, 24.527], [3.576, 8.165, 16.054], [6.016, 7.656, 22.768], [6.101, 8.049, 17.254], [9.503, 4.932, 22.57], [5.688, 0.266, 20.666], [5.91, 4.579, 20.351], [9.515, 2.407, 22.767], [2.515, 0.933, 24.154], [9.867, 6.416, 17.738], [4.265, 4.889, 24.526], [8.502, 8.13, 13.785], [7.781, 1.668, 17.635], [4.249, 3.688, 20.956], [5.64, 6.4, 19.893], [3.28, 7.979, 11.843], [7.343, 8.57, 15.775], [10.149, 0.651, 15.11], [5.972, 2.938, 15.863], [10.265, 7.495, 14.593], [1.063, 8.075, 13.283], [7.066, 1.336, 15.532], [10.252, 5.564, 14.048], [4.655, 3.509, 17.011], [3.584, 3.109, 10.557], [4.347, 1.399, 17.421], [9.179, -0.086, 19.117], [8.865, 2.349, 15.334], [9.595, 4.344, 20.26], [5.905, -0.331, 15.731], [0.127, 4.555, 16.816], [8.375, 7.472, 18.839], [8.416, -0.223, 15.678], [2.771, 3.205, 16.025], [7.805, 4.04, 20.904], [10.318, 5.965, 19.874], [10.291, 4.34, 12.428], [0.328, 9.31, 15.546], [2.285, 1.697, 17.368]]}, "run_times": ["melt and quench of 2 cells with the learned potential PET-MAD, 64 runs (169 atoms): 3,264 to 5,570 s each on 4 vCPUs (AMD EPYC, Intel Xeon).", "r²SCAN relaxation, 126 runs (169 atoms): 157 to 1,310 s each on 16 vCPUs (AMD EPYC, Intel Xeon).", "HSE06 single point, 3 runs (169 atoms): 434 to 859 s each on 16 vCPUs (AMD EPYC, Intel Xeon)."]}